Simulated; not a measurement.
{"formula": "V2O3", "space_group": "R-3c", "property": "the elastic constants, and the bulk, shear and Young's moduli, in HSE06", "method": {"name": "small strains in HSE06, starting from the crystal as relaxed in HSE06", "program": "dft", "run_in": "HSE06", "as_run": ["The DFT code strained the relaxed crystal in HSE06. Its stresses aren't corrected for its coarse k-mesh, since we make no such correction for a magnetic insulator."], "in_general": "The crystal is relaxed in HSE06, with D3 dispersion if its ground state is in HSE06+D3 or has layers, chains or molecules, and strained slightly along each independent direction, in its magnetic order. Each cell's atoms are relaxed on a coarse k-mesh, and r²SCAN's change of stress on a fine one corrects for that, except in magnetic, correlated or nearly gapless insulators. The moduli are Hill's means at 0 K. The DFT code relaxes the crystal and each strained cell's atoms, and gives the stresses. Our own scripts combine them and fit the constants."}, "notes": ["The DFT code strained the relaxed crystal in HSE06. Its stresses aren't corrected for its coarse k-mesh, since we make no such correction for a magnetic insulator."], "values": {"bulk_modulus_in_HSE06_in_GPa": 227, "shear_modulus_in_HSE06_in_GPa": 98, "Young's_modulus_in_HSE06_in_GPa": 256}, "structure": {"cell": {"a": 5.014, "c": 13.861}, "sites": [["V", "12c", 0, 0, 0.1501], ["O", "18e", 0.3054, 0, 0.25]], "relaxed_in": "HSE06", "starting_structure": "a measured one from the Crystallography Open Database"}, "notes_on_the_results": {"notes": ["Elastic constants in GPa (atoms relaxed under strains of about 1%, x along a and y in the plane of a and b, averaged over magnetic domains): C₁₁ = 356, C₁₂ = 156, C₁₃ = 166, C₃₃ = 355, C₄₄ = 97.8, C₁₄ = −5.3.", "A polycrystal, by Hill's mean: bulk modulus 227 GPa, shear modulus 97.6 GPa, Young's modulus 256 GPa, Poisson's ratio 0.31."]}, "run_times": {"this_calculation": ["HSE06 relaxation in a fixed cell for the elastic constants, 9 runs (20 atoms, 75 k-points, spin-polarised): from 8.7 min (3 steps) to 70 min (9 steps) on 16 vCPUs, summing to 4.4 h."]}}